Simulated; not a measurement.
{"material": "amorphous SiO₂/largely crystalline HfO₂ with an oxide layer of 50% Ca and 50% Po", "family": "dipole layers between amorphous silica and largely crystalline hafnia", "design": {"dopant": "Ca", "codopant": "Po", "share": 50}, "added_cations_1e14_per_cm2": {"Ca": 3.63, "Po": 3.63}, "method": "Learned potentials made this structure. NEP89 quenched the two films, and PET-MAD relaxed them, and then, with every mass set to 25 u, melted the middle of the stack at 5000 K, held it at 3200 K for 4.5 ps, cooled it to 1400 K in 9 ps and then to 100 K, and relaxed it. r²SCAN at 500 eV (PAW, Γ point, dipole correction) then relaxed it for up to 12 steps, towards 0.12 eV/Å. Atoms tagged 0 stayed where the potentials put them, and those tagged 2 moved as one body. The undoped stacks' and crystalline oxides' values were calculated beforehand in the DFT code, with the same PAW files. A threshold shift is the vacuum step of a blank, which is the same stack with a layer of HfO₂, less this stack's.", "check_against_measurements": "This method missed its check: for six elements, differences between mean shifts were 0.32 V off, where 0.25 was allowed and predicting no change gives 0.44. That supports a large change's direction, and not its size. The other quantities are unchecked. No measured shift was compared for Ca. No measured shift was compared for Po.", "limits": "There is no silicon channel, gate metal or fixed charge, and the layer was put at the interface by hand. The potentials have no explicit long-range electrostatics. PET-MAD's energies favour large dipoles more than r²SCAN's do, so it probably exaggerates differences between layers. The slab's free faces can set its gap. The melt's height is fixed by an assumed volume for each oxide, which the added thickness mostly repeats.", "note": "This is one small glass. Its step scatters from glass to glass by 0.6 to 1.2 V, depending on the layer, so only the mean of many is a prediction. A state's shares are as the DFT code divides it among the atoms, and another division would give other shares.", "zero_of_the_shifts": "The blank only adds HfO₂ to HfO₂, which should shift nothing, yet its vacuum step lies 0.26 ± 0.05 V from that of the stack with no layer, for an unknown cause. So the zero of these shifts is unsure by about that much, and those from the blank were mostly more negative than the measured ones.", "threshold_shift_of_all_cells_V": {"mean": -0.968, "standard_error": 0.074, "cells": 127, "mean_from_the_stack_with_no_layer": -0.707}, "r2SCAN": {"vacuum_step_hafnia_less_silica_eV": -1.631, "slab_gap_eV": 2.822, "highest_filled_state_shares": {"O": 0.94, "Si": 0.04, "Hf": 0.0, "Ca": 0.02, "Po": 0.0}, "lowest_empty_state_shares": {"O": 0.45, "Si": 0.01, "Hf": 0.01, "Ca": 0.01, "Po": 0.52}, "threshold_shift_V": 0.249, "largest_force_left_eV_per_angstrom": 0.115, "dopants": {"Ca": {"effective_coordination_number": 5.77, "oxygen_bond_angstrom": 2.338, "share_of_its_oxygens_on_Si": 0.4, "share_of_its_oxygens_on_Hf": 0.6}, "Po": {"effective_coordination_number": 3.84, "oxygen_bond_angstrom": 2.093, "share_of_its_oxygens_on_Si": 0.6, "share_of_its_oxygens_on_Hf": 0.27}}, "Si_O_Si_bridges": 39, "oxygens_on_one_Si": 18, "O_O_bonds": 0}, "structure_from_the_learned_potentials": {"cell_angstrom": [10.5, 10.5, 29.0], "elements": "O O O O O O O O Si O Si O O O Si O Si O O Si O Si O O Si Si Si O O O Si O O O Si O Si O O O Si O O O O O O O O Si Si Si Si O Si O O O O Si O O Si O Si O Si O O O Si Si Hf O O Hf Hf O O O O Hf O O O O O Hf O Hf O O O O Hf O O Hf O Hf O Hf O O O O O O Hf O O O O Hf Hf Hf O Hf O O Hf O O O Hf O Hf O O O Hf Hf O O Hf O Hf O O O Hf O Hf O O O O O Ca Po Po O O O O O O Ca O Ca Po O Po Ca", "tags": "00101010110110110010100000011110010101010110100010100010111100111010101121212222121221211112112121121212221122221211212211212212212211211112121111111111111111111111", "positions_angstrom": [[5.346, 7.885, 5.43], [6.791, 5.822, 5.83], [6.771, 0.31, 12.954], [0.037, 2.566, 6.646], [6.895, 4.586, 9.441], [3.437, 4.273, 8.065], [8.245, 9.555, 14.918], [1.665, 0.792, 5.677], [5.443, 5.723, 12.437], [6.681, 0.201, 10.46], [1.586, 2.216, 6.44], [6.543, 2.647, 11.196], [1.349, 9.542, 10.229], [2.336, 8.826, 7.176], [7.504, 10.06, 9.19], [1.646, 3.415, 9.735], [7.77, 0.373, 6.278], [4.191, 5.452, 5.806], [5.47, 5.168, 15.913], [1.474, 7.513, 7.652], [4.526, 1.202, 11.952], [8.383, 5.905, 6.1], [7.542, 0.557, 7.874], [5.347, 9.317, 7.626], [9.937, 8.491, 5.89], [5.214, 8.133, 8.741], [2.143, 9.734, 5.815], [10.379, 1.136, 10.827], [6.19, 4.626, 13.422], [3.985, 8.417, 9.765], [10.315, 9.98, 10.731], [5.153, 6.782, 7.825], [8.458, 3.424, 7.965], [2.586, 0.21, 13.264], [2.932, 2.97, 8.879], [4.965, 4.842, 11.154], [5.375, 6.476, 6.228], [2.669, 4.295, 16.426], [8.534, 5.994, 7.725], [6.342, 6.992, 12.159], [9.028, 3.075, 6.467], [7.776, 6.151, 14.862], [9.601, 4.744, 10.006], [8.937, 9.77, 5.979], [2.853, 8.14, 14.407], [9.098, 7.178, 5.353], [3.725, 9.862, 5.374], [1.899, 6.135, 6.873], [9.051, 9.774, 9.609], [8.52, 4.809, 8.835], [5.729, 3.738, 10.236], [2.922, 4.879, 6.634], [5.168, 9.394, 5.997], [10.449, 7.977, 7.344], [9.618, 9.534, 15.93], [0.84, 8.941, 5.111], [6.757, 8.52, 9.34], [9.789, 9.155, 11.972], [9.71, 4.054, 13.656], [3.266, 1.64, 12.916], [6.382, 10.398, 5.564], [2.355, 1.893, 7.826], [2.394, 8.276, 10.271], [3.766, 2.38, 14.267], [7.41, 0.458, 14.48], [8.192, 1.866, 5.77], [6.737, 4.903, 14.898], [2.261, 3.598, 5.842], [1.756, 7.226, 9.209], [8.988, 4.465, 5.615], [2.715, 7.049, 13.22], [6.102, 1.164, 11.66], [3.972, 2.471, 23.464], [1.557, 0.782, 20.225], [2.683, 4.224, 23.834], [2.269, 10.018, 15.025], [1.307, 4.223, 22.364], [0.185, 9.473, 22.068], [7.964, 5.966, 21.874], [7.959, 9.468, 21.873], [4.023, 0.406, 19.261], [3.969, 9.471, 23.465], [9.667, 2.696, 18.474], [5.438, 5.972, 22.067], [5.123, 7.721, 23.886], [4.161, 4.105, 19.883], [2.711, 9.471, 21.882], [5.426, 0.69, 17.487], [1.856, 6.397, 18.025], [2.939, 5.802, 19.77], [9.408, 8.236, 16.916], [7.929, 7.72, 23.826], [7.309, 4.222, 20.015], [1.238, 9.503, 18.262], [1.306, 7.724, 22.366], [9.807, 5.803, 18.811], [2.678, 0.721, 23.836], [5.45, 7.656, 18.567], [1.415, 7.702, 20.252], [3.975, 5.971, 23.462], [4.361, 2.44, 17.715], [6.558, 4.223, 22.359], [6.525, 9.456, 18.198], [10.37, 7.724, 23.889], [5.125, 4.222, 23.887], [2.681, 7.724, 23.838], [9.192, 8.046, 19.742], [6.993, 6.374, 18.119], [9.218, 9.471, 23.457], [2.715, 5.975, 21.881], [0.187, 2.474, 22.068], [5.434, 9.473, 22.069], [3.9, 7.87, 19.779], [9.219, 2.472, 23.458], [7.848, 9.559, 19.799], [0.278, 0.956, 18.382], [5.121, 0.722, 23.889], [2.637, 9.508, 19.779], [7.928, 0.724, 23.822], [10.368, 0.722, 23.886], [3.002, 2.347, 16.115], [4.953, 7.926, 16.657], [7.93, 4.225, 23.835], [6.721, 7.742, 20.28], [6.551, 0.723, 22.357], [7.961, 2.48, 21.874], [0.238, 7.603, 18.504], [0.19, 5.974, 22.073], [10.372, 4.221, 23.888], [9.277, 0.473, 19.665], [1.304, 0.723, 22.364], [9.219, 5.97, 23.46], [6.362, 0.657, 15.664], [10.275, 5.082, 15.973], [6.553, 7.723, 22.356], [4.329, 5.891, 18.166], [3.141, 2.4, 19.634], [0.428, 9.242, 15.082], [1.832, 2.278, 18.105], [2.713, 2.469, 21.882], [8.137, 6.138, 19.737], [5.435, 2.473, 22.069], [8.056, 2.288, 19.648], [1.634, 4.262, 20.145], [4.442, 2.786, 9.615], [4.072, 6.157, 13.258], [8.546, 1.576, 14.168], [7.489, 3.66, 15.668], [7.625, 8.632, 11.756], [0.378, 3.061, 11.232], [9.412, 2.929, 15.422], [1.533, 5.981, 13.607], [2.462, 7.688, 11.76], [6.795, 0.73, 20.337], [3.695, 0.286, 16.326], [9.597, 0.389, 16.807], [2.157, 2.583, 12.19], [5.844, 4.142, 18.074], [6.867, 2.027, 18.119], [0.718, 4.325, 17.949], [3.592, 6.168, 16.232], [1.359, 1.373, 15.594], [10.034, 6.036, 14.242], [7.202, 7.809, 16.161]]}, "structure_after_r2SCAN": {"cell_angstrom": [10.5, 10.5, 29.0], "elements": "O O O O O O O O Si O Si O O O Si O Si O O Si O Si O O Si Si Si O O O Si O O O Si O Si O O O Si O O O O O O O O Si Si Si Si O Si O O O O Si O O Si O Si O Si O O O Si Si Hf O O Hf Hf O O O O Hf O O O O O Hf O Hf O O O O Hf O O Hf O Hf O Hf O O O O O O Hf O O O O Hf Hf Hf O Hf O O Hf O O O Hf O Hf O O O Hf Hf O O Hf O Hf O O O Hf O Hf O O O O O Ca Po Po O O O O O O Ca O Ca Po O Po Ca", "tags": "00101010110110110010100000011110010101010110100010100010111100111010101121212222121221211112112121121212221122221211212211212212212211211112121111111111111111111111", "positions_angstrom": [[5.346, 7.885, 5.43], [6.791, 5.822, 5.83], [6.83, 0.437, 12.848], [0.037, 2.566, 6.646], [6.891, 4.62, 9.414], [3.437, 4.273, 8.065], [8.351, 9.738, 14.709], [1.665, 0.792, 5.677], [5.437, 5.83, 12.305], [6.578, 0.265, 10.378], [1.586, 2.216, 6.44], [6.525, 2.727, 11.175], [1.322, 9.597, 10.153], [2.336, 8.826, 7.176], [7.454, 10.071, 9.18], [1.631, 3.425, 9.706], [7.77, 0.373, 6.278], [4.191, 5.452, 5.806], [5.619, 5.481, 15.759], [1.474, 7.513, 7.652], [4.505, 1.263, 11.945], [8.383, 5.905, 6.1], [7.542, 0.557, 7.874], [5.347, 9.317, 7.626], [9.937, 8.491, 5.89], [5.214, 8.133, 8.741], [2.143, 9.734, 5.815], [10.332, 1.168, 10.787], [6.216, 4.752, 13.283], [3.964, 8.442, 9.731], [10.302, 10.018, 10.711], [5.153, 6.782, 7.825], [8.458, 3.424, 7.965], [2.607, 0.393, 13.394], [2.932, 2.97, 8.879], [4.915, 4.917, 11.064], [5.375, 6.476, 6.228], [2.798, 4.576, 16.222], [8.534, 5.994, 7.725], [6.332, 7.082, 11.972], [9.028, 3.075, 6.467], [7.856, 6.367, 14.581], [9.593, 4.724, 10.009], [8.937, 9.77, 5.979], [2.979, 8.309, 14.391], [9.098, 7.178, 5.353], [3.725, 9.862, 5.374], [1.899, 6.135, 6.873], [8.98, 9.781, 9.663], [8.52, 4.809, 8.835], [5.708, 3.789, 10.191], [2.922, 4.879, 6.634], [5.168, 9.394, 5.997], [10.449, 7.977, 7.344], [9.701, 9.752, 15.738], [0.84, 8.941, 5.111], [6.74, 8.531, 9.349], [9.833, 9.181, 11.969], [9.81, 4.205, 13.504], [3.273, 1.787, 12.898], [6.382, 10.398, 5.564], [2.355, 1.893, 7.826], [2.375, 8.341, 10.226], [3.791, 2.609, 14.188], [7.541, 0.662, 14.314], [8.192, 1.866, 5.77], [6.812, 5.126, 14.715], [2.261, 3.598, 5.842], [1.734, 7.24, 9.219], [8.988, 4.465, 5.615], [2.774, 7.227, 13.191], [6.07, 1.239, 11.589], [4.19, 2.826, 23.244], [1.752, 1.092, 19.988], [2.901, 4.579, 23.614], [2.413, 10.154, 15.128], [1.524, 4.578, 22.144], [0.402, 9.828, 21.848], [8.182, 6.321, 21.654], [8.176, 9.823, 21.653], [4.249, 0.746, 19.121], [4.186, 9.826, 23.245], [9.861, 2.999, 18.046], [5.655, 6.327, 21.847], [5.341, 8.076, 23.666], [4.354, 4.438, 19.732], [2.928, 9.826, 21.662], [5.653, 0.998, 17.348], [2.056, 6.739, 17.789], [3.131, 6.138, 19.58], [9.518, 8.452, 16.719], [8.146, 8.075, 23.606], [7.57, 4.549, 19.772], [1.497, 9.801, 17.942], [1.524, 8.079, 22.146], [10.02, 6.136, 18.621], [2.896, 1.076, 23.616], [5.637, 7.985, 18.385], [1.606, 8.069, 20.02], [4.192, 6.326, 23.242], [4.584, 2.774, 17.542], [6.775, 4.578, 22.139], [6.716, 9.77, 18.011], [10.587, 8.079, 23.67], [5.342, 4.577, 23.667], [2.898, 8.079, 23.618], [9.408, 8.382, 19.538], [7.176, 6.693, 17.914], [9.435, 9.826, 23.237], [2.932, 6.33, 21.661], [0.404, 2.829, 21.848], [5.651, 9.828, 21.849], [4.091, 8.212, 19.59], [9.437, 2.827, 23.238], [8.086, 9.912, 19.58], [0.549, 1.273, 17.977], [5.338, 1.078, 23.669], [2.831, 9.851, 19.564], [8.145, 1.079, 23.602], [10.585, 1.077, 23.666], [3.156, 2.613, 16.08], [5.082, 8.251, 16.487], [8.148, 4.58, 23.615], [6.933, 8.086, 20.063], [6.768, 1.078, 22.137], [8.179, 2.835, 21.654], [0.421, 7.934, 18.295], [0.407, 6.329, 21.853], [10.589, 4.576, 23.668], [9.515, 0.8, 19.318], [1.522, 1.078, 22.144], [9.436, 6.325, 23.24], [6.54, 0.925, 15.519], [10.273, 5.304, 15.822], [6.771, 8.078, 22.136], [4.526, 6.206, 18.012], [3.371, 2.719, 19.502], [0.548, 9.476, 14.946], [2.059, 2.684, 18.007], [2.93, 2.824, 21.662], [8.341, 6.478, 19.523], [5.652, 2.828, 21.849], [8.322, 2.606, 19.384], [1.807, 4.65, 19.954], [4.445, 2.796, 9.607], [4.121, 6.319, 13.183], [8.667, 1.784, 13.993], [7.568, 3.903, 15.512], [7.661, 8.722, 11.728], [0.346, 3.084, 11.176], [9.428, 3.13, 15.322], [1.622, 6.177, 13.676], [2.445, 7.842, 11.749], [7.044, 1.088, 20.104], [3.908, 0.562, 16.259], [9.615, 0.616, 16.587], [2.118, 2.646, 12.164], [6.055, 4.476, 17.903], [7.101, 2.374, 17.9], [0.906, 4.669, 17.742], [3.732, 6.443, 16.098], [1.455, 1.496, 15.895], [10.091, 6.168, 14.058], [7.298, 8.014, 15.938]]}, "run_times": ["melt and quench of 2 cells with the learned potential PET-MAD, 64 runs (164 atoms): 1,978 to 8,835 s each on 4 vCPUs (AMD EPYC, Intel Xeon).", "r²SCAN relaxation, 127 runs (164 atoms): 495 to 2,556 s each on 16 vCPUs (AMD EPYC, Intel Xeon).", "HSE06 single point, 4 runs (164 atoms): 1,406 to 2,789 s each on 16 vCPUs (Intel Xeon)."]}